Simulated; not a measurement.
{"formula": "C17H14O6S", "space_group": "P-1", "property": "refractive index and optical absorption", "method": {"name": "r²SCAN+rVV10 by independent particles, moved to HSE06's gap, without excitons, local fields, phonons or spin–orbit coupling", "program": "dft", "known_error": "In our tests on three crystals of molecules or rare-gas atoms the refractive index was 6 to 9% too high, partly because their relaxed cells are denser than the measured ones."}, "notes": ["Local fields, which are strong in a molecule or a molecular ion, would lower the index most along its bonds, and can halve the birefringence, though they hardly changed a carbonate's.", "The onsets rest on HSE06's gap, which is too narrow in such crystals, and leave out excitons, which lower a real edge and so take back much of that error, or reverse it. In our two tests, that gap lay 0.3 and 0.4 eV above the measured edge of absorption.", "Coordinates of k are in the reciprocal axes of the conventional cell.", "The remaining notes are on the crystal's structure and ground state.", "In a crystal of molecules, the gap in r²SCAN+rVV10 was typically 35 to 45% narrower than by G₀W₀ in our tests."], "structure": {"cell": {"a": 7.722, "b": 9.011, "c": 10.79, "alpha": 98.33, "beta": 93.27, "gamma": 92.82}, "sites": [["C", "2i", 0.0159, 0.2449, 0.0965], ["C", "2i", 0.0744, 0.5103, 0.8219], ["C", "2i", 0.0872, 0.5542, 0.155], ["C", "2i", 0.1117, 0.6652, 0.8542], ["C", "2i", 0.1399, 0.0599, 0.6809], ["C", "2i", 0.1775, 0.3098, 0.0772], ["C", "2i", 0.2002, 0.9625, 0.5701], ["C", "2i", 0.2129, 0.4653, 0.1046], ["C", "2i", 0.1946, 0.8106, 0.5637], ["C", "2i", 0.2739, 0.1829, 0.4601], ["C", "2i", 0.2672, 0.0283, 0.467], ["C", "2i", 0.2618, 0.713, 0.4628], ["C", "2i", 0.3349, 0.2382, 0.3568], ["C", "2i", 0.3245, 0.9315, 0.3655], ["C", "2i", 0.3554, 0.4728, 0.7495], ["C", "2i", 0.3896, 0.137, 0.2587], ["C", "2i", 0.3848, 0.9838, 0.26], ["H", "2i", 0.0116, 0.875, 0.9282], ["H", "2i", 0.0508, 0.141, 0.6527], ["H", "2i", 0.077, 0.993, 0.7437], ["H", "2i", 0.1105, 0.6749, 0.176], ["H", "2i", 0.1412, 0.7558, 0.637], ["H", "2i", 0.2385, 0.7162, 0.8432], ["H", "2i", 0.2294, 0.2607, 0.5363], ["H", "2i", 0.25, 0.1259, 0.7335], ["H", "2i", 0.3395, 0.3576, 0.3525], ["H", "2i", 0.3363, 0.5163, 0.085], ["H", "2i", 0.3471, 0.5448, 0.6765], ["H", "2i", 0.4163, 0.5349, 0.8365], ["H", "2i", 0.4301, 0.3767, 0.7187], ["H", "2i", 0.4276, 0.9068, 0.1827], ["O", "2i", 0.1863, 0.4134, 0.7708], ["O", "2i", 0.2747, 0.0457, 0.985], ["O", "2i", 0.2703, 0.5781, 0.4546], ["O", "2i", 0.3244, 0.7804, 0.365], ["O", "2i", 0.4618, 0.1948, 0.1589], ["O", "2i", 0.4605, 0.2706, 0.9569], ["S", "2i", 0.3432, 0.1959, 0.0293]], "relaxed_in": "r²SCAN+rVV10", "starting_structure": "a measured one from the Crystallography Open Database"}, "values": {"refractive_index_at_long_wavelengths": 1.79, "electronic_permittivity": 3.22, "refractive_index_at_589_nm": 1.86, "refractive_index_at_589_nm_by_polarisation": {"at 44° from a": 1.6, "at 43° from c": 1.9, "at 6° from b": 2.04}, "birefringence_at_long_wavelengths": 0.375, "birefringence_at_589_nm": 0.444, "abbe_number": 16, "onset_of_direct_absorption_at_1_per_μm_eV": 3.67, "onset_above_band_gap_eV": 0.12, "onset_of_direct_absorption_at_10_per_μm_eV": 4.0, "direct_absorption_at_589_nm_per_μm": 0, "efficiency_of_an_ideal_solar_cell_0.5_μm_thick_by_direct_absorption_percent": 0.6}, "ground_state": {"method": "r²SCAN+rVV10", "program": "dft", "energy_above_hull_meV_per_atom": 247, "magnetic_order": "none"}, "notes_on_the_results": {"notes": ["Every transition is moved up by 0.75 eV, which makes the least direct gap 3.60 eV, as in HSE06. The band gap in HSE06 is 3.55 eV, and without phonons nothing is absorbed between the two.", "The transition across r²SCAN+rVV10's least direct gap, at the zone-boundary point k = (0.5, −0.5, 0), is forbidden or nearly so: its Kane energy 2|p|²/m is under 0.01 eV. The first transition at that point whose mean Kane energy is 1 eV or more lies 0.76 eV higher.", "Some polarisation reaches 1 per μm at 3.65 eV, and at 4.70 eV all of them do, a spread of 1.06 eV. The first polarisation lies at 13° from b and the last at 34° from c, 89° apart.", "Up to 11 eV, the mean ε₂, smoothed by 0.1 eV, has 5 peaks, of which the lowest in energy and the most prominent are 2.8 at 4.2 eV, 4.1 at 4.9 eV, 3.4 at 5.6 eV and 1.1 at 8.5 eV.", "The remaining notes are on the crystal's structure and ground state.", "Its volume ends 7% smaller than in the measured structure from which it began. The calculation leaves out thermal and zero-point expansion."]}, "run_times": {"this_property": ["HSE06 single point with band energies (76 atoms, 12 k-points, bands at 7 k-points): 48 s on 32 vCPUs (Intel Xeon).", "r²SCAN+rVV10 single point with independent-particle optics (76 atoms, 24 k-points, 12-point k-mesh for the optics, 305 bands, k·p interpolation between the k-points): 1.7 min on 16 vCPUs (Intel Xeon).", "r²SCAN+rVV10 single point with independent-particle optics (76 atoms, 24 k-points, 1 k-point for the optics, 106 empty bands): 31 s on 16 vCPUs (AMD EPYC).", "Together these used 61 vCPU-minutes."]}}